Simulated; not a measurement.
{"formula": "Th2Ta2O9", "space_group": "C222_1", "property": "spin–orbit splittings at the band edges", "method": {"name": "r²SCAN with spin–orbit coupling", "program": "dft", "known_error": "In our tests on 11 semiconductors with no atom heavier than tellurium, r²SCAN's split-off energies were typically 5% under the measured ones (in Carrier and Wei, arXiv:cond-mat/0403409), while its gaps are usually too narrow, and its spin splittings have had only one test against measurement (Sakano et al., arXiv:1205.3005)."}, "notes": ["The bands, and so the gap, were made self-consistent with spin–orbit coupling, with no atom moved.", "Coordinates of k are in the reciprocal axes of the conventional cell.", "The remaining notes are on the crystal's structure and ground state.", "In a wide-gap oxide of Ti, V, Nb, Ta, Mo or W, the gap in r²SCAN is typically 0 to 15% below the measured edge of absorption, by our tests.", "With spin–orbit coupling a gap in r²SCAN is usually too narrow, so it needn't be nearer the real one than the gap without."], "caution": "The crystal's structure or ground state is in some doubt; see the notes after the results.", "structure": {"cell": {"a": 11.643, "b": 15.533, "c": 7.42}, "sites": [["Th", "4b", 0, 0.2058, 0.25], ["Th", "4b", 0, 0.759, 0.25], ["Th", "8c", 0.2378, 0.372, 0.4858], ["Ta", "4a", 0.9919, 0, 0], ["Ta", "4b", 0, 0.5061, 0.25], ["Ta", "8c", 0.2274, 0.3734, -0.0022], ["O", "4a", 0.1749, 0, 0], ["O", "4a", 0.4312, 0, 0], ["O", "4a", 0.8182, 0, 0], ["O", "4b", 0, 0.0291, 0.25], ["O", "8c", 0.0232, 0.124, 0.9657], ["O", "8c", 0.0807, 0.2906, 0.4768], ["O", "8c", 0.1075, 0.3991, 0.7989], ["O", "8c", 0.1208, 0.425, 0.1773], ["O", "8c", 0.1544, 0.2624, 0.0002], ["O", "8c", 0.1827, 0.148, 0.2833], ["O", "8c", 0.1832, 0.1615, 0.7004]], "relaxed_in": "r²SCAN", "starting_structure": "a measured one from the Crystallography Open Database"}, "values": {"r²SCAN_gap_without_the_coupling_eV": 3.92, "r²SCAN_gap_with_the_coupling_eV": 3.78, "valence_top_at": "near k = (0, 0, 0.08)", "conduction_bottom_at": "near k = (0, 0.17, 0)", "valence_spin_splitting_meV": 5, "valence_spin_splitting_coefficient_α_eV_Å": "under 0.05", "conduction_spin_splitting_meV": 13, "conduction_spin_splitting_coefficient_α_eV_Å": 0.11}, "ground_state": {"method": "r²SCAN", "program": "dft", "energy_above_hull_meV_per_atom": 26, "magnetic_order": "none"}, "notes_on_the_results": {"notes": ["Without the coupling, neither edge is a threefold level that lies clear of the other bands, so no split-off energy is given.", "Spins at the valence edge: the band's two branches lie 5.2 meV apart. The edge lies 0.071 Å⁻¹ from Γ, where time reversal makes them meet, and under 1 meV higher than the band there. Near Γ they have no splitting that is linear in k, or one with a coefficient under 0.05 eV Å. The fit gives about 0.049, which is too small to be resolved here.", "Spins at the conduction edge: the band's two branches lie 13 meV apart. The edge lies 0.067 Å⁻¹ from Γ, where time reversal makes them meet, and 3.1 meV lower than the band there. Near Γ they part by 2αk, with a linear coefficient α of 0.11 eV Å across [0 0 1] and 0.05 along it. The spins point towards the point or away from it, in a radial pattern, one way where k lies along [0 0 1] and the other way where it lies across that. Their component along any one axis makes up at most 57% of their squared length, with each direction of k weighted by its splitting squared. But the spin–orbit field that splits the branches keeps less to one axis than the spins do, since they follow it more fully along some axes than along others. The field's share, which is the largest α² over the sum of α² along α's three principal axes, is 45%, and counts as the overall share. Rashba's pattern makes up 0% of the spins' squared length, with the same weights.", "The remaining notes are on the crystal's structure and ground state.", "The ground state's band edges weren't searched for again with spin–orbit coupling, so its gap with that may be too wide."]}, "run_times": {"this_property": ["r²SCAN+SOC single point with band energies (52 atoms, 3×3×3 k-mesh, with a search for the band edges over many further k-points): 7.0 min on 16 vCPUs (AMD EPYC)."]}}